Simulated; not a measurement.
{"formula": "Cd7ZnTe8", "space_group": "F-43m", "property": "effective masses", "method": {"name": "r²SCAN+rVV10 without spin–orbit coupling or phonons, as the bare bands' conductivity masses, averaged over each edge's carriers at 300 K", "program": "The DFT code and BoltzTraP2 26.3.1", "known_error": "In our tests against HSE06 with spin–orbit coupling, r²SCAN's mean masses were 8% off for the electrons of 12 semiconductors and 13% off for the holes of nine, which were mostly too light."}, "notes": ["The distance to the next band is the least at one k-point, among the states within 0.1 eV of the edge.", "Spin–orbit coupling on its heavy atoms can change the masses markedly.", "Spin–orbit coupling splits a degenerate valence top, and in our tests on nine cubic crystals made the holes' density-of-states mass 1.8 times lighter.", "The calculated cell is nearly 8 copies of a smaller one. That folds the bands, so the next band can be the same one, brought from another wavevector.", "The remaining notes are on the crystal's structure and ground state.", "Without spin–orbit coupling, a narrow gap in r²SCAN+rVV10 of a compound of Sb, Te, Hg or Tl can be too wide as well as too narrow.", "With spin–orbit coupling a gap in r²SCAN+rVV10 is usually too narrow, so it needn't be nearer the real one than the gap without."], "caution": "The crystal's structure or ground state is in some doubt; see the notes after the results.", "structure": {"cell": {"a": 12.924}, "sites": [["Cd", "4a", 0, 0, 0], ["Cd", "24g", 0.0015, 0.25, 0.25], ["Zn", "4b", 0.5, 0.5, 0.5], ["Te", "16e", 0.3804, 0.3804, 0.3804], ["Te", "16e", 0.8749, 0.8749, 0.8749]], "relaxed_in": "r²SCAN+rVV10", "starting_structure": "an ordered model of a disordered alloy, made by putting other elements into a structure from the Materials Project or the Crystallography Open Database and relaxing it with the learned potential PET-OMat"}, "values": {"electron_mass_mₑ": 0.1, "electron_density_of_states_mass_mₑ": 0.098, "effective_density_of_conduction_states_at_300_K_per_cm3": 7.7e+17, "distance_to_the_next_conduction_band_eV": 0.84, "hole_mass_mₑ": 0.59, "hole_density_of_states_mass_mₑ": 1.8, "effective_density_of_valence_states_at_300_K_per_cm3": 5.9e+19, "distance_to_the_next_valence_band_eV": 0.0}, "ground_state": {"method": "r²SCAN+rVV10", "program": "dft", "energy_above_hull_meV_per_atom": 7, "magnetic_order": "none"}, "notes_on_the_results": {"notes": ["Three bands meet at the valence top.", "The remaining notes are on the crystal's structure and ground state.", "The ground state's band edges weren't searched for again with spin–orbit coupling, so its gap with that may be too wide."]}, "run_times": {"this_property": ["r²SCAN+rVV10 single point with band energies (16 atoms, 16 k-points, bands at 10 k-points): 21 s on 4 vCPUs (AMD EPYC).", "r²SCAN+rVV10 single point with band energies, 5 runs (16 atoms, 16 k-points): from 20 s (bands at 54 k-points) to 88 s (bands at 320 k-points) on 16 vCPUs (AMD EPYC), summing to 4.8 min.", "BoltzTraP2, band interpolation and Boltzmann transport (16 atoms, 5 bands, 314 irreducible k-points): 6 s on 4 vCPUs (AMD EPYC).", "Together these used 79 vCPU-minutes."]}}